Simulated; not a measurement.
{"formula": "NbNiRhPt", "space_group": "I-4m2", "property": "orbital make-up of the electronic states", "method": {"name": "r²SCAN, with Löwdin's projections of the states", "program": "our DFT code", "known_error": "In our tests on 61 crystals, our DFT code and VASP agreed within 0.05 eV on a centre and 1 point on a share nine times in ten, but another choice of orbitals often changes a share by 10 to 60% of itself, and typically moves a centre by 0.1 eV, or by 0.3 for an early metal's d and 0.7 for a metal's p."}, "notes": ["Our DFT code projects the states on free atoms' orbitals, made orthogonal by Löwdin's method, and our own script averages over energy, so counts and shares are approximate.", "A shell's centre is the mean energy of the middle 80% of its filled states, over all its element's atoms, and its marks are the means around their 10% and 90% points. Its count includes its share of the bonds, so a formally empty shell has one too.", "Energies are from the Fermi level, and states are counted down to −12 eV, or −17 for Nb 4d. A shell may have gaps between its marks, so its centre is a mean and needn't be a level. Weight in a distant band can pull a mark far out, and the centre too.", "Densities of states are of both spins, and are converged to about 5%, except beside narrow peaks and in dips. Those at the Fermi level are averaged over about 0.1 eV, so beside a steep edge they take in its tail.", "The rest of the states lies in shells that aren't named, such as most elements' outer s, or in no orbital, as between the atoms. Most metals' empty p shells aren't projected on, so their neighbours' counts and shares take in part of that weight.", "These states are calculated without spin–orbit coupling, which would split Pt 5d."], "structure": {"cell": {"a": 3.861, "c": 7.618}, "sites": [["Nb", "2a", 0, 0, 0], ["Ni", "2b", 0, 0, 0.5], ["Rh", "2c", 0, 0.5, 0.25], ["Pt", "2d", 0, 0.5, 0.75]], "relaxed_in": "r²SCAN", "starting_structure": "a calculated one from the Alexandria database"}, "values": {"filled_shells": {"Nb 4d": {"electrons_per_atom": 4.1, "centre_eV": -3.18, "lower_mark_eV": -5.7, "upper_mark_eV": -0.8}, "Ni 3d": {"electrons_per_atom": 8.8, "centre_eV": -1.6, "lower_mark_eV": -3.6, "upper_mark_eV": -0.4}, "Rh 4d": {"electrons_per_atom": 8.3, "centre_eV": -2.83, "lower_mark_eV": -5.3, "upper_mark_eV": -0.8}, "Pt 5d": {"electrons_per_atom": 8.8, "centre_eV": -4.08, "lower_mark_eV": -5.6, "upper_mark_eV": -1.4}}, "states_at_the_fermi_level_per_eV_per_atom": 0.79, "mean_states_per_eV_per_atom_in_ranges_from_the_fermi_level": {"−1.5 to 0 eV": 1.41, "−0.3 to 0 eV": 0.93, "0 to 0.3 eV": 0.61, "0 to 1.5 eV": 0.54}, "shares_at_the_fermi_level_percent": {"Ni 3d": 35, "Nb 4d": 20, "Rh 4d": 19, "Pt 5d": 11, "the rest": 14}, "states_at_the_fermi_level_per_eV_per_atom_of_its_element": {"Nb 4d": 0.65, "Ni 3d": 1.12, "Rh 4d": 0.61, "Pt 5d": 0.35}}, "ground_state": {"method": "r²SCAN", "program": "our DFT code", "energy_above_hull_meV_per_atom": 27, "magnetic_order": "none"}, "notes_on_the_results": {"notes": ["Within 1.5 eV of the Fermi level the density of states, per eV and atom and averaged over about 0.1 eV, is highest (2.02) at −1.45 eV. Within 1.5 eV of the Fermi level it is lowest (0.43) at +0.50 eV."]}, "run_times": {"this_property": ["Our DFT code, r²SCAN single point with density of states (4 atoms, 10×10×10 k-mesh, 19×19×19 k-mesh for the density of states): 50 s on 4 vCPUs (AMD EPYC)."]}}